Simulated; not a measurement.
{"formula": "CoFe2O4", "space_group": "Imma", "property": "a calculation that gave no result", "of": "the bulk modulus, at the volume where the RPA's energy is least", "method": {"name": "the RPA on the bulk modulus, starting from the crystal as relaxed in r²SCAN+U (U = 2.3 eV on Co and 2.5 eV on Fe)", "program": "Our DFT code; VASP 6.6.1", "in_general": "Exact exchange plus correlation in the random-phase approximation (RPA), on r²SCAN's orbitals (usually PBEsol's with Na), at five volumes, without vibrations. The ground state's method gives the curve's shape. Against measurements listed by Goldzak et al. (2022) and Levämäki et al. (2014), it missed on average by 2% for seven simple insulators, 4% for ten nonmagnetic transition metals and 7% for five soft metals. r²SCAN missed by 3, 8 and 6%. VASP gives the exchange and correlation energies, or our DFT code for a soft metal, and the other repeats them only in a separate check. Our own scripts choose the cells, combine and extrapolate the runs, and fit the curve.", "caveats": ["The real crystal is a cubic spinel that is mostly inverse, with Co and Fe mixed on the octahedral sites. This is an ordered model of the wholly inverse one, in Imma, whose a and b axes lie at 45° to the cube's."]}, "notes": ["Its times may leave out other runs that it had begun."], "structure": {"cell": {"a": 5.953, "b": 5.903, "c": 8.431}, "sites": [["Co", "4a", 0, 0, 0], ["Fe", "4c", 0.25, 0.25, 0.25], ["Fe", "4e", 0, 0.25, 0.6197], ["O", "8h", 0, 0.0147, 0.2503], ["O", "8i", 0.2435, 0.25, 0.0112]], "relaxed_in": "r²SCAN+U (U = 2.3 eV on Co and 2.5 eV on Fe)", "starting_structure": "a guess, made by putting its elements into the structure of NiFe2O4 from the Materials Project"}, "notes_on_the_results": {"notes": ["The calculation failed at 3 of its 5 volumes, as at 10.58 Å³ per atom. Started afresh, as the RPA's runs are, r²SCAN didn't reach the state that it was relaxed in. It changed one Fe atom's moment from −3.7 to −3.9 μB and the gap from 1.4 to 0.1 eV."]}, "run_times": {"this_calculation": ["Our DFT code, r²SCAN+U relaxation in a fixed cell, 8 runs (14 atoms, 300 k-points, spin-polarised): from 17 s to 38 s (both of those: 4 steps) on 16 vCPUs, summing to 3.4 min."]}}